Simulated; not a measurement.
{"formula": "In2Ir2O7", "space_group": "Fd-3m", "property": "magnetic ordering temperature, exchange couplings and magnons", "method": {"name": "r²SCAN linear response, with a classical Monte Carlo", "program": "The DFT code and UppASD 6.0.2"}, "notes": ["These values belong to the calculated collinear order, which may well not be the real one, and another order would have others.", "The spins are turned slightly, with all the electrons free to relax, and the energy is mapped on E = −Σ J e·e over pairs of unit vectors, so a positive J favours parallel spins.", "The Curie–Weiss temperature is much rougher than an ordering temperature, and can have the wrong sign where couplings compete.", "A coupling's neighbours are the number of such pairs that an atom of its first site has, on average.", "The values leave out spin–orbit coupling.", "The remaining notes are on the crystal's structure and ground state.", "Without a U, r²SCAN can turn an insulating oxide or halide with moments into a metal.", "The magnetic orders were compared without spin–orbit coupling, which is strong on Ir, and can change which is lowest.", "r²SCAN can give a metal moments that are too large, or that the real one lacks, and can choose the wrong order."], "caution": "Some of these results are doubtful; see the notes after them.", "values": {"curie_temperature_K": 240, "mean_field_temperature_K": 336, "curie_weiss_temperature_K": 336, "model_keeps_the_order": true, "magnon_bandwidth_meV": 219, "spin_wave_stiffness_meV_Å2": 417, "exchange_stiffness_pJ_per_m": 2.7, "mean_spins_with_what_they_induce_μB": {"Ir": 1.0}, "chief_couplings": [{"pair": "Ir–Ir", "distance_Å": 3.54, "neighbours": 6, "J_meV": 12.2}, {"pair": "Ir–Ir", "distance_Å": 6.13, "neighbours": 12, "J_meV": 1.1}, {"pair": "Ir–Ir", "distance_Å": 7.08, "neighbours": 6, "J_meV": 1.2}, {"pair": "Ir–Ir", "distance_Å": 7.08, "neighbours": 6, "J_meV": -0.1}, {"pair": "Ir–Ir", "distance_Å": 7.91, "neighbours": 12, "J_meV": -0.28}]}, "structure": {"origin_choice": 2, "cell": {"a": 10.007}, "sites": [["In", "16c", 0, 0, 0], ["Ir", "16d", 0.5, 0.5, 0.5], ["O", "8a", 0.125, 0.125, 0.125], ["O", "48f", 0.4117, 0.125, 0.125]], "relaxed_in": "r²SCAN", "starting_structure": "a calculated one from the Alexandria database"}, "ground_state": {"method": "r²SCAN", "program": "dft", "energy_above_hull_meV_per_atom": 42, "magnetic_order": "ferromagnetic"}, "notes_on_the_results": {"notes": ["An oxide or a halide without a gap is often a false metal, whose couplings can be far from the real crystal's.", "In this calculation it is a metal.", "All of one atom's couplings add up to: Ir +86.9 meV. The model fades them out between 12 and 24 Å, and each sum is of the faded ones, though the chief couplings are given whole.", "In the model this order is stable against every small turn, so no spiral, canting or other order lies lower.", "Moments this small change their size as they turn, which the model leaves out, so the temperatures may be wrong by a factor of two or more.", "The magnons are from linear spin-wave theory without anisotropy. The higher magnons would be broadened by the electrons' spin flips. The model holds these small moments at a fixed size, so its magnons may be far off.", "The response is on a k-mesh of 343 points, with a smearing of 0.1 eV.", "A metal's distant couplings converge slowly. In our test on 142 metals of up to 16 atoms, by the force theorem, a k-mesh 1.5 times as fine, with the couplings faded out by 36 Å, changed the mean-field temperature by a median 1%. It changed those stiffnesses and magnon speeds that we would give as values by a median 3%, and one in ten by over 14%, and it reversed the order's stability against small turns in 9 of the metals.", "The remaining notes are on the crystal's structure and ground state.", "The Ir ions lie on a symmetry axis and, by a rough count from the net moment, may have their d level partly filled. Uniform strains that split it led to no clearly lower state, but no run started from a Jahn–Teller distortion that alternates from ion to ion. So r²SCAN could have missed a gap that needs such a distortion, or an order of the orbitals or charges."]}, "run_times": {"this_property": ["r²SCAN single point with exchange couplings (22 atoms, 7×7×7 k-mesh, spin-polarised): 4.2 min on 8 vCPUs (Intel Xeon).", "UppASD, classical Heisenberg Monte Carlo temperature scan with the model's ground state and spin waves (4 spins and 1,852 couplings per cell, supercells of some thousands of spins): 8.2 min on 2 vCPUs (AMD EPYC).", "Together these used 50 vCPU-minutes."]}}